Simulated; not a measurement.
{"formula": "La2Si2O7", "space_group": "P2_1/c", "property": "phonon spectrum", "method": {"name": "harmonic phonons by finite displacements in r²SCAN", "program": "The DFT code for the forces and phonopy 4.13 for the interpolation, with our own scripts for the force constants and sums", "known_error": "In our tests of r²SCAN on insulators without moments, the highest optical frequency at Γ, without any longitudinal shift, was typically 1.3% from the measured one (91 crystals) and the entropy at 298 K 1.2% (62), with nine in ten within about 6 and 4%, but one soft polar mode was 30% too low."}, "notes": ["The force constants are from frozen waves at 8 distinct wavevectors, on a superlattice that is at least 9 Å across.", "The LO–TO splitting is from Born charges and ε∞ found by perturbation theory with r²SCAN.", "The optical frequencies at Γ are without the shift of the longitudinal modes.", "The sums over the modes are given whether or not the crystal survives to each temperature, and leave out anharmonicity and thermal expansion.", "An instability between the calculated wavevectors could be missed, as could a weak one to a uniform strain.", "The Debye temperature is that of a Debye spectrum with the same mean frequency, and can lie far from the usual one, which rests on the sound waves.", "The dispersion's lines are in the reciprocal axes of the conventional cell, and run from Γ up to the wave that doubles the primitive cell. A point with * is interpolated, which is least sure for the lowest branches, and can make a real mode imaginary. At ζ = 0 the longitudinal modes have their shift for that direction. On a superlattice under 10 Å across, a low mode with * can be off by half or more, as one was in our test of HfVGe. Here the interpolation may well make the lowest modes too soft.", "Wavevectors q are in the reciprocal axes of the conventional cell.", "The remaining notes are on the crystal's structure and ground state.", "A crystal with this formula and space group has been made, but this one began from another, predicted structure, and needn't have the same arrangement of atoms.", "The gap in r²SCAN is typically 20 to 30% too narrow, by our tests."], "caution": "Some of these results are doubtful; see the notes after them.", "structure": {"cell": {"a": 4.713, "b": 11.574, "c": 5.885, "beta": 95.57}, "sites": [["La", "4e", 0.3769, 0.1478, 0.5942], ["Si", "4e", 0.1382, 0.6086, 0.3656], ["O", "2a", 0, 0, 0], ["O", "4e", 0.1194, 0.1938, 0.2323], ["O", "4e", 0.2839, 0.5556, 0.1463], ["O", "4e", 0.3681, 0.6773, 0.5384]], "relaxed_in": "r²SCAN", "starting_structure": "a calculated one from the Open Quantum Materials Database"}, "values": {"has_imaginary_modes": false, "highest_frequency_cm-1": 1082, "optical_frequencies_at_gamma_cm-1": [46, 56, 66, 67, 90, 99, 129, 131, 138, 140, 151, 152, 159, 168, 175, 179, 186, 189, 191, 203, 220, 222, 223, 263, 274, 277, 280, 311, 321, 346, 361, 363, 365, 381, 398, 403, 455, 456, 458, 458, 469, 477, 494, 499, 536, 541, 547, 633, 634, 827, 829, 870, 872, 885, 896, 903, 913, 914, 927, 929, 942, 1026, 1062], "highest_longitudinal_frequency_at_gamma_cm-1": 1082, "frequencies_at_zone_boundary_cm-1": {"q = (1/2, 0, 0)": [17, 50, 68, 91, 93, 94, 96, 103, 111, 116, 125, 140, 143, 157, 161, 162, 173, 183, 188, 189, 198, 203, 227, 229, 233, 243, 272, 278, 278, 300, 320, 324, 330, 336, 343, 344, 383, 392, 400, 417, 452, 461, 478, 482, 490, 498, 503, 514, 523, 529, 630, 639, 834, 852, 859, 865, 886, 888, 905, 912, 912, 928, 986, 1005, 1026, 1047], "q = (0, 1/2, 0)": [29, 29, 56, 56, 58, 58, 91, 91, 105, 105, 130, 130, 142, 142, 156, 156, 167, 167, 184, 184, 191, 191, 213, 213, 239, 239, 267, 267, 299, 299, 319, 319, 354, 354, 365, 365, 375, 375, 447, 447, 457, 457, 458, 458, 498, 498, 533, 533, 553, 553, 633, 633, 828, 828, 877, 877, 900, 900, 911, 911, 928, 928, 940, 940, 1065, 1065], "q = (0, 0, 1/2)": [31, 31, 72, 72, 79, 79, 113, 113, 122, 122, 128, 128, 148, 148, 159, 159, 165, 165, 193, 193, 209, 209, 221, 221, 232, 232, 285, 285, 301, 301, 314, 314, 365, 365, 374, 374, 376, 376, 424, 424, 450, 450, 459, 459, 476, 476, 520, 520, 537, 537, 642, 642, 837, 837, 864, 864, 883, 883, 922, 922, 934, 934, 980, 980, 1043, 1043], "q = (1/2, 1/2, 0)": [37, 37, 73, 73, 90, 90, 102, 102, 116, 116, 133, 133, 162, 162, 164, 164, 166, 166, 182, 182, 205, 205, 231, 231, 235, 235, 276, 276, 284, 284, 321, 321, 337, 337, 351, 351, 385, 385, 406, 406, 453, 453, 485, 485, 497, 497, 503, 503, 527, 527, 635, 635, 842, 842, 862, 862, 887, 887, 908, 908, 922, 922, 996, 996, 1036, 1036], "q = (0, 1/2, 1/2)": [38, 38, 66, 66, 95, 95, 95, 95, 117, 117, 132, 132, 156, 156, 165, 165, 176, 176, 187, 187, 204, 204, 213, 213, 235, 235, 283, 283, 311, 311, 312, 312, 337, 337, 373, 373, 406, 406, 416, 416, 451, 451, 458, 458, 488, 488, 504, 504, 540, 540, 643, 643, 836, 836, 865, 865, 884, 884, 923, 923, 936, 936, 973, 973, 1047, 1047], "q = (1/2, 1/2, 1/2)": [39, 39, 72, 72, 76, 76, 99, 99, 104, 104, 118, 118, 139, 139, 146, 146, 179, 179, 190, 190, 198, 198, 219, 219, 225, 225, 273, 273, 291, 291, 293, 293, 352, 352, 353, 353, 367, 367, 392, 392, 455, 455, 492, 492, 509, 509, 510, 510, 534, 534, 636, 636, 828, 828, 884, 884, 891, 891, 909, 909, 932, 932, 956, 956, 1032, 1032], "q = (1/2, 0, 1/2)": [53, 53, 69, 69, 71, 71, 105, 105, 110, 110, 124, 124, 127, 127, 156, 156, 168, 168, 189, 189, 200, 200, 221, 221, 228, 228, 268, 268, 285, 285, 298, 298, 336, 336, 363, 363, 372, 372, 395, 395, 452, 452, 493, 493, 507, 507, 512, 512, 533, 533, 636, 636, 828, 828, 882, 882, 894, 894, 909, 909, 930, 930, 957, 957, 1032, 1032]}, "dispersion_cm-1": {"(ζ, 0, 0)": {"ζ = 0": [0, 0, 0, 46, 56, 66, 67, 90, 99, 130, 131, 138, 140, 151, 154, 159, 175, 179, 184, 189, 191, 203, 207, 220, 222, 263, 274, 276, 280, 285, 311, 321, 346, 361, 363, 365, 381, 398, 403, 455, 458, 458, 467, 469, 477, 494, 499, 536, 541, 551, 633, 634, 827, 839, 870, 872, 885, 903, 913, 914, 927, 928, 942, 1008, 1026, 1077], "ζ = 1/4*": [12, 57, 60, 69, 75, 79, 93, 99, 100, 122, 123, 134, 144, 148, 158, 163, 170, 180, 182, 184, 202, 203, 217, 224, 226, 263, 272, 273, 281, 301, 306, 316, 339, 343, 357, 363, 379, 382, 401, 449, 452, 458, 477, 477, 485, 492, 500, 530, 530, 537, 631, 638, 836, 836, 868, 873, 882, 892, 906, 914, 919, 938, 962, 1008, 1027, 1062], "ζ = 1/2": [17, 50, 68, 91, 93, 94, 96, 103, 111, 116, 125, 140, 143, 157, 161, 162, 173, 183, 188, 189, 198, 203, 227, 229, 233, 243, 272, 278, 278, 300, 320, 324, 330, 336, 343, 344, 383, 392, 400, 417, 452, 461, 478, 482, 490, 498, 503, 514, 523, 529, 630, 639, 834, 852, 859, 865, 886, 888, 905, 912, 912, 928, 986, 1005, 1026, 1047]}, "(0, ζ, 0)": {"ζ = 0": [0, 0, 0, 46, 56, 66, 67, 90, 100, 129, 131, 138, 141, 152, 153, 166, 168, 175, 179, 186, 189, 194, 203, 220, 223, 250, 263, 274, 277, 311, 319, 321, 346, 361, 363, 365, 381, 398, 403, 455, 456, 458, 459, 473, 494, 499, 529, 541, 547, 556, 633, 634, 827, 829, 870, 885, 896, 903, 911, 913, 927, 929, 940, 942, 1062, 1069], "ζ = 1/4*": [15, 30, 41, 51, 53, 63, 80, 80, 102, 128, 132, 137, 140, 143, 152, 164, 165, 173, 181, 186, 188, 192, 207, 217, 230, 246, 265, 270, 287, 308, 319, 320, 347, 361, 363, 368, 377, 380, 425, 456, 457, 457, 459, 466, 496, 499, 530, 538, 550, 556, 633, 633, 828, 828, 872, 882, 898, 902, 911, 912, 928, 929, 940, 942, 1063, 1068], "ζ = 1/2": [29, 29, 56, 56, 58, 58, 91, 91, 105, 105, 130, 130, 142, 142, 156, 156, 167, 167, 184, 184, 191, 191, 213, 213, 239, 239, 267, 267, 299, 299, 319, 319, 354, 354, 365, 365, 375, 375, 447, 447, 457, 457, 458, 458, 498, 498, 533, 533, 553, 553, 633, 633, 828, 828, 877, 877, 900, 900, 911, 911, 928, 928, 940, 940, 1065, 1065]}, "(0, 0, ζ)": {"ζ = 0": [0, 0, 0, 46, 56, 66, 69, 90, 99, 131, 137, 138, 140, 151, 153, 159, 171, 175, 179, 189, 190, 191, 203, 220, 222, 241, 263, 274, 280, 311, 321, 341, 346, 361, 363, 365, 381, 398, 404, 455, 458, 458, 459, 469, 477, 494, 524, 536, 541, 568, 633, 634, 827, 842, 870, 872, 885, 903, 909, 913, 914, 927, 942, 1008, 1026, 1071], "ζ = 1/4*": [36, 41, 47, 53, 70, 78, 87, 107, 109, 120, 126, 133, 147, 148, 160, 163, 170, 173, 181, 184, 203, 205, 209, 223, 226, 229, 275, 280, 284, 311, 321, 323, 356, 364, 365, 377, 383, 390, 395, 451, 454, 459, 459, 461, 475, 486, 524, 524, 538, 552, 635, 642, 831, 841, 868, 868, 881, 888, 921, 924, 924, 928, 952, 1000, 1031, 1060], "ζ = 1/2": [31, 31, 72, 72, 79, 79, 113, 113, 122, 122, 128, 128, 148, 148, 159, 159, 165, 165, 193, 193, 209, 209, 221, 221, 232, 232, 285, 285, 301, 301, 314, 314, 365, 365, 374, 374, 376, 376, 424, 424, 450, 450, 459, 459, 476, 476, 520, 520, 537, 537, 642, 642, 837, 837, 864, 864, 883, 883, 922, 922, 934, 934, 980, 980, 1043, 1043]}}, "density_of_states": {"bin_width_cm-1": 100, "percent_of_modes": [11, 21, 13, 13, 11, 6, 3, 0, 9, 9, 3]}, "mean_frequency_cm-1": 418, "mean_frequency_by_element_cm-1": {"La": 133, "Si": 580, "O": 453}, "debye_temperature_of_the_mean_frequency_K": 801, "widest_gap_cm-1": 175, "branch_groups": [{"branches": 50, "range_cm-1": [0, 574], "kinetic_energy_percent": {"O": 63, "La": 24, "Si": 13}}, {"branches": 2, "range_cm-1": [630, 650], "kinetic_energy_percent": {"Si": 58, "O": 42}}, {"branches": 14, "range_cm-1": [825, 1082], "kinetic_energy_percent": {"O": 68, "Si": 32}}], "zero_point_energy_meV_per_atom": 77.7, "vibrational_free_energy_meV_per_atom": {"50 K": 77, "100 K": 75, "200 K": 65, "298 K": 48, "600 K": -39, "1000 K": -207}, "vibrational_entropy_J_per_K_mol_atoms": {"50 K": 2.0, "100 K": 6.0, "200 K": 13.6, "298 K": 20.0, "600 K": 34.1, "1000 K": 46.0}, "isochoric_heat_capacity_J_per_K_mol_atoms": {"50 K": 3.6, "100 K": 8.1, "200 K": 14.1, "298 K": 17.7, "600 K": 22.3, "1000 K": 23.9}, "isochoric_specific_heat_at_298_K_J_per_g_K": 0.436, "mean_on_site_force_constant_N_per_m": {"La": 202, "Si": 703, "O": 271}, "rms_displacement_along_one_axis_at_298_K_Å": null, "rms_displacement_along_one_axis_at_0_K_Å": null, "rms_displacement_by_axis_at_298_K_Å": null}, "ground_state": {"method": "r²SCAN", "program": "dft", "energy_above_hull_meV_per_atom": 57, "magnetic_order": "none"}, "notes_on_the_results": {"notes": ["No mode is imaginary at the wavevectors that were calculated. Between them the interpolation dips to 28i cm⁻¹ in a few modes, which is probably its own error. Calculated directly at q = (1/4, 0, −1/4), where it gave 25i, the lowest mode is 11 cm⁻¹.", "The zone's boundary is listed only where a wave doubles the cell. The softest mode there has 59% of its kinetic energy on La and 37% on O. O moves furthest.", "The displacements are unsettled and may be far off, and the sums at 50 to 200 K are less sure than the rest, since they rest on the longest waves, which the interpolation makes too soft.", "The remaining notes are on the crystal's structure and ground state.", "The crystal lies 57 meV per atom above another structure of this formula, in space group P4_1."]}, "run_times": {"this_property": ["r²SCAN single point, 2 runs (22 atoms): 20 s (32 k-points) and 27 s (48 k-points) on 4 vCPUs (AMD EPYC).", "r²SCAN single point, 175 runs: from 9 s (22 atoms, 48 k-points) to 48 s (88 atoms, 8 k-points) on 16 vCPUs, summing to 66 min.", "r²SCAN DFPT permittivity and Born charges with their ground state (22 atoms, 30 k-points, further k-points of its own for the field's response): 18 s on 16 vCPUs (AMD EPYC).", "phonopy, phonon spectrum and thermal properties from given force constants (22 atoms): 6 s on 4 vCPUs (AMD EPYC).", "phonopy, phonon density of states from given force constants (22 atoms): 5 s on 4 vCPUs (Intel Xeon).", "phonopy, phonon dispersion from given force constants (22 atoms): 3 s on 4 vCPUs (Intel Xeon).", "Together these used 18 vCPU-hours."]}}